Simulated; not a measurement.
{"formula": "NaTi2I6", "space_group": "C2", "property": "effective masses", "method": {"name": "r²SCAN+U+rVV10 without spin–orbit coupling or phonons, as the bare bands' conductivity masses, averaged over each edge's carriers at 300 K", "program": "The DFT code and BoltzTraP2 26.3.1"}, "notes": ["A carrier's mass is the harmonic mean over directions.", "The distance to the next band is the least at one k-point, among the states within 0.1 eV of the edge.", "A density-of-states mass is that of one band with both spins which would hold as many carriers.", "The moments are held in their order, which a real crystal may have lost at 300 K. Another order, even of nearly the same energy, can halve or double a heavy mass.", "These masses can depend strongly on the U, and with the same U two codes differed by a quarter in one of our tests. Real carriers in such a crystal may hop as small polarons, which are left out.", "Coordinates of k are in the reciprocal axes of the conventional cell.", "The remaining notes are on the crystal's structure and ground state.", "The crystal's structure is within 0.1 Å of space group P312.", "In our tests on five chlorides and bromides, the gap in r²SCAN with a U was up to 1.5 eV too narrow.", "r²SCAN+U+rVV10 can choose the wrong magnetic order, or give one to a crystal that really has none.", "With a U, an order of the d orbitals can distort a crystal far more than it really does."], "caution": "Some of these results are doubtful; see the notes after them.", "values": {"electron_mass_mₑ": 3.4, "electron_masses_by_direction_mₑ": {"at 16° from a": 2.6, "along b": 2.6, "at 16° from the normal to the ab plane": 8.9}, "electron_density_of_states_mass_mₑ": 2.1, "effective_density_of_conduction_states_at_300_K_per_cm3": 7.5e+19, "conduction_bottom_at": "Γ", "distance_to_the_next_conduction_band_of_its_spin_eV": 0.18, "distance_to_the_conduction_bottom_of_the_other_spin_eV": 0.96, "hole_mass_mₑ": 3.4, "hole_masses_by_direction_mₑ": {"along b": 1.8, "at 8° from the normal to the bc plane": 3.6, "at 8° from c": 15}, "hole_density_of_states_mass_mₑ": 3.8, "effective_density_of_valence_states_at_300_K_per_cm3": 1.9e+20, "valence_top_at": "zone-boundary point k = (0.5, 0.5, −0.5)", "distance_to_the_next_valence_band_of_its_spin_eV": 0.13, "distance_to_the_valence_top_of_the_other_spin_eV": 1.22}, "structure": {"cell": {"a": 7.307, "b": 12.577, "c": 6.946, "beta": 90.35}, "sites": [["Na", "2a", 0, 0, 0], ["Ti", "2b", 0, 0.3359, 0.5], ["Ti", "2b", 0, 0.6639, 0.5], ["I", "4c", 0.1429, 0.4959, 0.7432], ["I", "4c", 0.1713, 0.1789, 0.7345], ["I", "4c", 0.1809, 0.8271, 0.7328]], "relaxed_in": "r²SCAN+U+rVV10 (U = 1.4 eV on Ti)", "starting_structure": "a calculated one from the Alexandria database"}, "ground_state": {"method": "r²SCAN+U+rVV10", "program": "dft", "energy_above_hull_meV_per_atom": 33, "magnetic_order": "ferromagnetic", "kind_of_order_is_decided_in_this_method": false}, "notes_on_the_results": {"notes": ["HSE06 puts the conduction bottom at zone-boundary point k = (0, 1, 0), so the electrons' masses may differ from these.", "HSE06 puts the valence top at zone-boundary point k = (0.5, 0.5, 0), so the holes' masses may differ from these.", "The gap of these bands, 0.47 eV, is well under HSE06's, 0.99, but HSE06 can overstate the gaps of such compounds, so either may be the nearer.", "The real crystal may be a metal, without these band edges.", "The remaining notes are on the crystal's structure and ground state.", "The crystal's relaxation began in space group P-31m with 9 atoms in the primitive cell, and didn't keep that symmetry.", "The magnetic order is undecided, since the lowest states are too close to rank with confidence."], "on_the_method": {"known_error": "We have no test on magnets or on bands as narrow as its electrons' and holes', whose masses depend strongly on the functional and the U, and whose real carriers often hop as small polarons."}}, "run_times": {"this_property": ["r²SCAN+U+rVV10 single point with band energies, 5 runs (9 atoms, 120 k-points, spin-polarised): from 35 s (bands at 55 k-points) to 2.5 min (bands at 320 k-points) on 16 vCPUs, summing to 7.5 min.", "BoltzTraP2, band interpolation and Boltzmann transport (9 atoms, 4 bands, 578 irreducible k-points): 7 s on 4 vCPUs (AMD EPYC).", "Together these used 2.0 vCPU-hours."]}}